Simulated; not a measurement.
{"formula": "CuZnSb", "space_group": "F-43m", "property": "optical response and colour of a metal", "method": {"name": "r²SCAN", "program": "dft", "known_error": "In our tests on 21 metals, its reflectance near 633 nm missed the measured one by 4 percentage points in the median, but by 19 to 28 in copper, TiN and AuAl₂, and in an earlier test by 38 in VN."}, "notes": ["The spectrum is that of independent particles, without local fields or spin–orbit coupling. The free electrons' damping isn't calculated, but taken as 0.1 eV. The transitions between bands are smeared by 0.1 eV, and their lifetimes, which would smooth peaks and dips, are left out.", "A reflectance is a flat surface's at normal incidence, and the colour is that of its mirror reflection in daylight. They and ε are means over polarisations. The film is free-standing and has that mean ε, and the sunlight is AM1.5G. The sphere is far smaller than the wavelength, and a value for a range is a mean over photon energy. The dip is the lowest clear local minimum from 390 to 750 nm, and its place is only rough.", "r²SCAN puts the filled d bands of Cu too high, so any transitions from them begin too low, in a true metal by some tenths of an eV.", "The lowest plasmon is taken as the first energy at which ε₁ rises through zero with an ε₂ under 2, or under 5 if that zero is sharp. The strongest peak of energy loss can lie far higher. Over 8 eV ε₁ often grazes zero, so the plasmon can be many eV wide, and another zero could have counted. Its energy hasn't been tested against measurement."], "values": {"unscreened_plasma_energy_of_free_electrons_eV": 5.84, "lowest_plasmon_eV": 14.77, "interband_onset_eV": null, "reflectance_percent": {"450 nm": 71, "550 nm": 60, "633 nm": 51, "650 nm": 50}, "permittivity_at_633_nm": {"ε1": 19, "ε2": 22}, "dip_in_reflectance": {"wavelength_nm": 400, "reflectance_percent": 66}, "interband_ε2": {"0.5 eV": 8.1, "0.75 eV": 1.5, "1 eV": 10, "1.25 eV": 4.4, "1.5 eV": 11, "2 eV": 21, "3 eV": 21, "5 eV": 6.4}, "colour_CIELAB": {"L*": 82, "a*": -6, "b*": -10, "C*": 12}, "sunlight_absorbed_by_an_opaque_piece_percent": 41, "daylight_through_a_10_nm_film_percent": 11, "absorption_of_a_small_sphere_in_water_um2_per_um3": {"400 to 700 nm": 6.6, "700 to 1350 nm": 6.7}, "mean_interband_ε2_from_800_to_2500_nm": 5.8}, "structure": {"cell": {"a": 6.054}, "sites": [["Cu", "4a", 0, 0, 0], ["Zn", "4c", 0.25, 0.25, 0.25], ["Sb", "4d", 0.75, 0.75, 0.75]], "relaxed_in": "r²SCAN", "starting_structure": "a calculated one from the Alexandria database"}, "ground_state": {"method": "r²SCAN", "program": "dft", "energy_above_hull_meV_per_atom": 61, "magnetic_order": "none"}, "notes_on_the_results": {"notes": ["The mean ε₁ first rises through zero at 1.23 eV, but with an ε₂ of 6.5 that is too damped to count as a plasmon. The lowest zero that is sharp, or has little loss, is the plasmon at 14.77 eV.", "Up to 8 eV, the mean ε₂ of the transitions between bands has local peaks of 10 at 1.0 eV and 62 at 2.4 eV. It is already over 1 at 0.3 eV, the lowest energy that is looked at, so no onset is given. A clear window, in which it stays under 1 just above the plasmon, is looked for only where the plasmon lies under 5 eV.", "Between 0.5 and 5 eV, a small sphere of it in water absorbs with its most prominent peak at 1.21 eV, where its cross-section for each volume is 17 μm² per μm³ and ε is −1.6 + 7.1i. By 5 eV that cross-section has risen further, to 82. The sphere's plasmon needs ε₁ near −3.5 and a small ε₂."]}, "run_times": {"this_property": ["r²SCAN single point with independent-particle optics (3 atoms, 10×10×10 k-mesh, 41 bands, k·p interpolation between the k-points): 35 s on 4 vCPUs (Intel Xeon)."]}}